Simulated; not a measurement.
{"formula": "CuAu2InO6", "space_group": "C2/c", "property": "spin–orbit splittings at the band edges", "method": {"name": "r²SCAN with spin–orbit coupling", "program": "dft", "known_error": "In our tests on 11 semiconductors with no atom heavier than tellurium, r²SCAN's split-off energies were typically 5% under the measured ones (in Carrier and Wei, arXiv:cond-mat/0403409), while its gaps are usually too narrow, and its spin splittings have had only one test against measurement (Sakano et al., arXiv:1205.3005)."}, "notes": ["The bands, and so the gap, were made self-consistent with spin–orbit coupling, with no atom moved.", "The crystal has an inversion, which with time reversal keeps every level twofold, so no band's spins are split.", "Coordinates of k are in the reciprocal axes of the conventional cell.", "The remaining notes are on the crystal's structure and ground state.", "r²SCAN binds monovalent Cu in oxides too weakly against divalent Cu and the metal, by about 0.1 eV for each Cu atom in our test against measurement. So it makes Cu₂O unstable against CuO and Cu, though the real one is stable.", "r²SCAN+rVV10 puts Cu's and Ag's filled d levels too high, so such a compound's gap is typically 0.8 to 1.5 eV too narrow, and can close."], "structure": {"cell": {"a": 11.459, "b": 6.509, "c": 7.006, "beta": 103.86}, "sites": [["Cu", "4e", 0, 0.1214, 0.25], ["Au", "8f", 0.247, 0.3656, 0.2444], ["In", "4e", 0, 0.6305, 0.25], ["O", "8f", 0.069, 0.3309, 0.1358], ["O", "8f", 0.079, 0.0884, 0.6492], ["O", "8f", 0.195, 0.3876, 0.8587]], "relaxed_in": "r²SCAN+rVV10", "starting_structure": "a calculated one from the Alexandria database"}, "values": {"r²SCAN_gap_without_the_coupling_eV": 0.74, "r²SCAN_gap_with_the_coupling_eV": 0.72, "valence_top_at": "near k = (0.08, 0.11, 0.23)", "conduction_bottom_at": "zone-boundary point k = (0.5, 0.5, −0.5)", "valence_spin_splitting_meV": 0, "valence_spin_splitting_coefficient_α_eV_Å": 0, "conduction_spin_splitting_meV": 0, "conduction_spin_splitting_coefficient_α_eV_Å": 0}, "ground_state": {"method": "r²SCAN+rVV10", "program": "dft", "energy_above_hull_meV_per_atom": 44, "magnetic_order": "none"}, "notes_on_the_results": {"notes": ["Without the coupling, neither edge is a threefold level that lies clear of the other bands, so no split-off energy is given."]}, "run_times": {"this_property": ["r²SCAN single point (20 atoms, 48 k-points): 14 s on 4 vCPUs (AMD EPYC).", "r²SCAN single point (20 atoms, 180 k-points): 15 s on 16 vCPUs (AMD EPYC).", "r²SCAN single point with band energies, 3 runs (20 atoms, 96 k-points): from 10 s (bands at 15 k-points) to 18 s (bands at 150 k-points) on 16 vCPUs (AMD EPYC), summing to 43 s.", "r²SCAN+SOC single point with band energies (20 atoms, 72 k-points, with a search for the band edges over many further k-points): 26 s on 16 vCPUs (AMD EPYC).", "Together these used 23 vCPU-minutes."]}}